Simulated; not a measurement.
{"formula": "Ba2NiZnN", "space_group": "P4/mmm", "property": "orbital make-up of the electronic states", "method": {"name": "r²SCAN, with Löwdin's projections of the states", "program": "our DFT code", "known_error": "In our tests on 61 crystals, our DFT code and VASP agreed within 0.05 eV on a centre and 1 point on a share nine times in ten, but another choice of orbitals often changes a share by 10 to 60% of itself, and typically moves a centre by 0.1 eV, or by 0.3 for an early metal's d and 0.7 for a metal's p."}, "notes": ["Our DFT code projects the states on free atoms' orbitals, made orthogonal by Löwdin's method, and our own script averages over energy, so counts and shares are approximate.", "A shell's centre is the mean energy of the middle 80% of its filled states, over all its element's atoms, and its marks are the means around their 10% and 90% points. Its count includes its share of the bonds, so a formally empty shell has one too.", "What a shell has below the lowest energy that is counted, as in the 2s bands of N, O and F, is left out, so its count can be short.", "In our tests against measurement (in arXiv:1505.05245 and arXiv:2007.11150), r²SCAN put the d states of Zn and Cd 1.6 to 3.2 eV too high.", "Energies are from the Fermi level, and states are counted down to −12 eV, or −17 for Ba 5p and Zn 3d. A shell may have gaps between its marks, so its centre is a mean and needn't be a level. Weight in a distant band can pull a mark far out, and the centre too.", "Densities of states are of both spins, and are converged to about 5%, except beside narrow peaks and in dips. Those at the Fermi level are averaged over about 0.1 eV, so beside a steep edge they take in its tail.", "The rest of the states lies in shells that aren't named, such as most elements' outer s, or in no orbital, as between the atoms. Most metals' empty p shells aren't projected on, so their neighbours' counts and shares take in part of that weight.", "The empty d shell of Ba is projected on for the shares, and not for the counts.", "The d shell of Ba is wide enough to take in part of the neighbours' states, so its weight at the Fermi level can be too high.", "These states are calculated without spin–orbit coupling, which would split Ba 5p."], "caution": "The crystal's structure or ground state is in some doubt; see the notes after the results.", "values": {"filled_shells": {"Ba 5p": {"electrons_per_atom": 6.0, "centre_eV": -13.85, "lower_mark_eV": -14.7, "upper_mark_eV": -13.2}, "Ni 3d": {"electrons_per_atom": 8.6, "centre_eV": -2.3, "lower_mark_eV": -4.4, "upper_mark_eV": -1.2}, "Zn 3d": {"electrons_per_atom": 10.0, "centre_eV": -7.5, "lower_mark_eV": -7.6, "upper_mark_eV": -7.4}, "N 2p": {"electrons_per_atom": 4.5, "centre_eV": -3.75, "lower_mark_eV": -5.9, "upper_mark_eV": -1.3}}, "states_at_the_fermi_level_per_eV_per_atom": 0.49, "mean_states_per_eV_per_atom_in_ranges_from_the_fermi_level": {"−1.5 to 0 eV": 0.5, "−0.3 to 0 eV": 0.59, "0 to 0.3 eV": 0.69, "0 to 1.5 eV": 0.66}, "shares_at_the_fermi_level_percent": {"Ba 5d": 49, "Ni 3d": 14, "N 2p": 8, "the rest": 28}, "states_at_the_fermi_level_per_eV_per_atom_of_its_element": {"Ba 5d": 0.6, "Ni 3d": 0.35, "Zn 3d": 0.005, "N 2p": 0.2}}, "structure": {"cell": {"a": 5.811, "c": 7.133}, "sites": [["Ba", "2e", 0, 0.5, 0.5], ["Ba", "2f", 0, 0.5, 0], ["Ni", "2g", 0, 0, 0.2497], ["Zn", "2h", 0.5, 0.5, 0.2269], ["N", "1a", 0, 0, 0], ["N", "1b", 0, 0, 0.5]], "relaxed_in": "r²SCAN", "starting_structure": "a calculated one from the Alexandria database"}, "ground_state": {"method": "r²SCAN", "program": "our DFT code", "energy_above_hull_meV_per_atom": 112, "magnetic_order": "antiferromagnetic"}, "notes_on_the_results": {"notes": ["Within 1.5 eV of the Fermi level the density of states, per eV and atom and averaged over about 0.1 eV, is highest (0.89) at +0.40 eV. It stays above half of that from −0.93 to +0.83 eV. Within 1.5 eV of the Fermi level it is lowest (0.35) at −1.35 eV.", "The remaining notes are on the crystal's structure and ground state.", "The crystal's relaxation began in space group P4/mmm with 5 atoms in the primitive cell, and didn't keep that symmetry.", "Only some starts reach its moments, and DFT often gives such a metal moments that the real one lacks, so this one's may not be real."]}, "run_times": {"this_property": ["Our DFT code, r²SCAN single point with density of states, 2 runs (20 atoms, 5×5×5 k-mesh, 9×9×9 k-mesh for the density of states, spin-polarised): 2.4 to 2.5 min each on 16 vCPUs (Intel Xeon).", "Of these, the runs added for the analysis of the shells (methods run: r²SCAN) used 38 vCPU-minutes.", "Of these, the runs added for the analysis of the Fermi level (methods run: r²SCAN) used 39 vCPU-minutes.", "A calculation may also rest on runs that weren't added for it."]}}